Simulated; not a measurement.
{"formula": "CdZnS2", "space_group": "R3m", "property": "Bader charges", "method": {"name": "r²SCAN, with Bader's analysis of the density", "program": "our DFT code", "known_error": "In our tests on over 100 crystals, our DFT code's and VASP's mean charges of an element differed by 0.01 e in the median, and by about 0.3 e at most, in perchlorates, where our DFT code's match a calculation with all the electrons."}, "notes": ["A Bader charge is not an oxidation state: in a salt it's usually smaller, and in an alloy it also counts how the atoms share the space.", "Our own script averages the atoms' charges, and gives any maximum of the density on a bond between two like atoms of a non-metal or metalloid to those atoms.", "The remaining notes are on the crystal's structure and ground state.", "The gap in r²SCAN is typically 20 to 30% too narrow, by our tests."], "structure": {"cell": {"a": 3.967, "c": 19.701}, "sites": [["Cd", "3a", 0, 0, 0], ["Zn", "3a", 0, 0, 0.4978], ["S", "3a", 0, 0, 0.1285], ["S", "3a", 0, 0, 0.6156]], "relaxed_in": "r²SCAN", "starting_structure": "a calculated one from the Alexandria database"}, "values": {"mean_charges_e": {"Cd": 0.92, "Zn": 0.98, "S": -0.95}, "mean_basin_volumes_Å3": {"Cd": 19.8, "Zn": 13.9, "S": 27.9}}, "ground_state": {"method": "r²SCAN", "program": "our DFT code", "energy_above_hull_meV_per_atom": 36, "magnetic_order": "none"}, "notes_on_the_results": {"notes": ["The remaining notes are on the crystal's structure and ground state.", "Another structure of this formula, one built by analogy in space group I-42d, lies 28 meV per atom below the crystal."]}, "run_times": {"this_property": ["Our DFT code, r²SCAN single point with Bader charges (4 atoms, 500 k-points): 8 s on 4 vCPUs (AMD EPYC)."]}}